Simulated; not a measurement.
{"formula": "NbRhAs2", "space_group": "Pnma", "property": "orbital make-up of the electronic states", "method": {"name": "r²SCAN, with Löwdin's projections of the states", "program": "our DFT code", "known_error": "In our tests on 61 crystals, our DFT code and VASP agreed within 0.05 eV on a centre and 1 point on a share nine times in ten, but another choice of orbitals often changes a share by 10 to 60% of itself, and typically moves a centre by 0.1 eV, or by 0.3 for an early metal's d and 0.7 for a metal's p."}, "notes": ["Our DFT code projects the states on free atoms' orbitals, made orthogonal by Löwdin's method, and our own script averages over energy, so counts and shares are approximate.", "A shell's centre is the mean energy of the middle 80% of its filled states, over all its element's atoms, and its marks are the means around their 10% and 90% points. Its count includes its share of the bonds, so a formally empty shell has one too.", "Energies are from the Fermi level, and states are counted down to −12 eV, or −17 for Nb 4d, As 4s and As 4p. A shell may have gaps between its marks, so its centre is a mean and needn't be a level. Weight in a distant band can pull a mark far out, and the centre too.", "Densities of states are of both spins, and are converged to about 5%, except beside narrow peaks and in dips. Those at the Fermi level are averaged over about 0.1 eV, so beside a steep edge they take in its tail.", "The rest of the states lies in shells that aren't named, such as most elements' outer s, or in no orbital, as between the atoms. Most metals' empty p shells aren't projected on, so their neighbours' counts and shares take in part of that weight."], "values": {"filled_shells": {"Nb 4d": {"electrons_per_atom": 4.4, "centre_eV": -2.81, "lower_mark_eV": -7.8, "upper_mark_eV": -0.4}, "Rh 4d": {"electrons_per_atom": 8.3, "centre_eV": -2.86, "lower_mark_eV": -5.3, "upper_mark_eV": -0.8}, "As 4s": {"electrons_per_atom": 1.5, "centre_eV": -11.84, "lower_mark_eV": -13.1, "upper_mark_eV": -8.0}, "As 4p": {"electrons_per_atom": 3.4, "centre_eV": -4.17, "lower_mark_eV": -6.4, "upper_mark_eV": -1.4}}, "states_at_the_fermi_level_per_eV_per_atom": 0.43, "mean_states_per_eV_per_atom_in_ranges_from_the_fermi_level": {"−1.5 to 0 eV": 0.68, "−0.3 to 0 eV": 0.54, "0 to 0.3 eV": 0.31, "0 to 1.5 eV": 0.35}, "shares_at_the_fermi_level_percent": {"Nb 4d": 41, "Rh 4d": 30, "As 4p": 22, "As 4s": 2, "the rest": 4}, "states_at_the_fermi_level_per_eV_per_atom_of_its_element": {"Nb 4d": 0.7, "Rh 4d": 0.51, "As 4s": 0.019, "As 4p": 0.19}}, "structure": {"cell": {"a": 5.705, "b": 3.558, "c": 12.856}, "sites": [["Nb", "4c", 0.0033, 0.25, 0.1721], ["Rh", "4c", 0.0078, 0.25, 0.4093], ["As", "4c", 0.1601, 0.25, 0.6964], ["As", "4c", 0.1871, 0.25, 0.9623]], "relaxed_in": "r²SCAN", "starting_structure": "a calculated one from the Alexandria database"}, "ground_state": {"method": "r²SCAN", "program": "our DFT code", "energy_above_hull_meV_per_atom": 15, "magnetic_order": "none"}, "notes_on_the_results": {"notes": ["Within 1.5 eV of the Fermi level the density of states, per eV and atom and averaged over about 0.1 eV, is highest (1.02) at −1.35 eV. Within 1.5 eV of the Fermi level it is lowest (0.25) at +0.95 eV."]}, "run_times": {"this_property": ["Our DFT code, r²SCAN single point with density of states (16 atoms, 180 k-points, 1,080-point k-mesh for the density of states): 36 s on 16 vCPUs (AMD EPYC)."]}}